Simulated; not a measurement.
{"formula": "Ti(SeO3)2", "space_group": "P2_1/c", "property": "point defect", "of": {"defect": "Tb on Ti's site"}, "method": {"name": "r²SCAN supercell at one k-point, searched from several starting structures in PBEsol, corrected for its size, and set against HSE06's band edges, with the 4f electrons of Tb held in the core, as many as Tb³⁺ has", "program": "VASP 6.6.1, with our DFT code for the band edges and the permittivity, and pydefect 0.10.1 for the correction", "known_error": "This sort of defect wasn't checked systematically, but donors' levels deeper than 0.1 eV were 0.4 eV from measured ones on average, and anion vacancies' 0.6 eV; any level at which the 4f shell of Tb gains or loses an electron is missing, and so is any charge that needs one; formation energies were 0.5 eV off for Schottky and Frenkel pairs, nearly all in halides, and a like calculation of neutral oxygen vacancies was 0.8 eV off."}, "notes": ["Charges from +1 to −1 were calculated, in a supercell of 54 atoms whose images lie 9.6 Å apart. There, at one mean-value k-point, away from Γ, VASP relaxed six defect structures with PBEsol, and then, with r²SCAN, the best at each charge that the defect held. A relaxation stops, often at its first step in the second functional, once it is predicted to gain under 4 meV more in the first or 8 meV in the second, and that gain is counted. One that runs out of steps may have up to 50 meV left. The size correction (after Kumagai and Oba) uses a static permittivity of 20 to 33 by axis.", "Only the nearest neighbours are listed, so longer bonds may be left out.", "The remaining notes are on the crystal's structure and ground state.", "The gap in r²SCAN is typically 20 to 30% too narrow, by our tests."], "caution": "Some of these results are doubtful; see the notes after them.", "values": {"stable_charges": null, "transition_levels": null, "formation_energy_with_fermi_level_at_valence_band_top_eV": null, "formation_energy_with_fermi_level_in_mid_gap_eV": null}, "structure": {"cell": {"a": 4.772, "b": 8.333, "c": 6.846, "beta": 110.92}, "sites": [["Ti", "2a", 0, 0, 0], ["Se", "4e", 0.3655, 0.1419, 0.6786], ["O", "4e", 0.1003, 0.053, 0.7526], ["O", "4e", 0.26, 0.1615, 0.1715], ["O", "4e", 0.3342, 0.6538, 0.5931]], "relaxed_in": "r²SCAN", "starting_structure": "a measured one from the Crystallography Open Database"}, "ground_state": {"method": "r²SCAN", "program": "our DFT code", "energy_above_hull_meV_per_atom": 0, "magnetic_order": "none"}, "notes_on_the_results": {"notes": ["The band edges are HSE06's, by our DFT code, 4.0 eV apart. Aligned by the mean electrostatic potential, HSE06's valence-band top lies 0.60 eV below r²SCAN's, and its conduction-band bottom 0.51 eV above r²SCAN's, whose gap is 2.92 eV with the supercell's settings. Unless it is said below, a deep level stays put while those edges move, so its depth changes by that edge's shift.", "The defect's levels aren't settled, since at a charge of +1 the whole cell rearranged. Started from the same rearrangement, the perfect supercell gains nothing that matters in PBEsol, so the rearrangement is the defect's own, and reaches too far for this cell.", "The study goes on without counting those runs of the defect, so none of the numbers below is settled. That leaves no calculated state at a charge of +1, though one there may be stable. It may lie far lower, so any formation energy below may be far too high, and any charge beyond those that were calculated is a guess. As the Fermi level rises through the gap, the defect's charge goes from 0 to −1. (0/−1) lies 0.86 eV above the valence-band top and 3.17 eV below the conduction-band bottom: its hole traps itself on a pair of O that were 2.61 Å apart. That comes from the closed shell's own orbital, counted from the band edge, which avoids the self-interaction that spreads such a carrier. This level moves with that edge, so HSE06's shift is no part of its depth.", "At a charge of −1, it has 6 O at 2.17 to 2.27 Å, where Ti had 6 O at 1.92 to 1.97 Å. At a charge of 0 the defect has the trapped hole. It is shared by two O, which close from 2.61 to 2.27 Å and hold 54% and 32% of its orbital.", "Formation energy, not settled: 1.38 eV with the Fermi level in mid-gap (2.54 eV at the valence-band top and −0.63 eV at the conduction-band bottom), under the conditions of growth that favour the defect most, with chemical potentials, counted from the elements at 0 K, of −9.39 eV for Tb and −8.10 eV for Ti, in equilibrium with O₂ gas at 1000 K and 1 bar, elemental Se and solid Tb₂(SeO₃)₃ (structure by analogy). Where the energy is below zero, the defect would form until it had moved the Fermi level.", "At a charge of 0 the defect can capture an electron from the conduction-band bottom, which frees 3.17 eV. Its luminescence isn't settled, since its levels aren't, so these numbers are only for information. The atoms then move, by 8.1 amu^½ Å in mass-weighted distance, and give 1.53 eV to phonons, so the emission peaks at 1.64 eV. Of that relaxation, 0.41 eV is the correction for the cell's size, mostly for the ions' polarisation beyond it. The motion and its forces are only those within the cell. By the forces that set off that motion, the phonons' mean energy is 53 meV, and so the Huang–Rhys factor is 29. That makes the band 0.67 eV wide at half its height in the cold, and 0.77 eV at 300 K. The two states' parabolas cross 0.44 eV up, which is the classical barrier to capture without light. Any error in HSE06's gap passes into these energies.", "At a charge of +1 at least one starting structure didn't settle, or rearranged the whole cell, and is left out. The 4f electrons of Tb are held in the core, so any band edge, level or trapping that they would bring is left out.", "These further numbers aren't settled. A state at a charge of +1 isn't counted, since the whole cell rearranged. If it is counted, then by r²SCAN's own states, at +1 and −1, without the trapped one, (+1/−1) lies 0.62 eV above the valence-band top."]}, "run_times": {"this_property": ["Our DFT code, r²SCAN single point (18 atoms, 40 k-points): 12 s on 4 vCPUs (AMD EPYC).", "Our DFT code, HSE06 single point with band energies (18 atoms, 40 k-points, bands at 5 k-points): 81 s on 16 vCPUs (AMD EPYC).", "Our DFT code, r²SCAN single point with band energies (18 atoms, 90 k-points, bands at 4 k-points): 23 s on 4 vCPUs (Intel Xeon).", "Our DFT code, r²SCAN DFPT Γ-point phonons, permittivity and Born charges with their ground state (18 atoms, 60 k-points, further k-points of its own for the field's response): 32 s on 16 vCPUs (AMD EPYC).", "pydefect, finite-size charge corrections, 16 runs: 2 to 3 s each on 4 vCPUs (Intel Xeon), summing to 33 s.", "Its runs, timed or not, include those on the perfect crystal, and any on an element, but not those behind its hull of competing phases."]}}